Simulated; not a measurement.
{"formula": "RbLaPd2H6", "space_group": "C2/c", "property": "band gap", "method": {"name": "HSE06, without phonons or spin–orbit coupling, but for the values that name the coupling", "program": "dft", "known_error": "In our tests on nine compounds of Pd, Pt or Ir without moments, none an oxide, fluoride or chloride, HSE06 missed the measured gap by 0.3 eV on average, either way."}, "notes": ["HSE06's band edges were sought on its k-mesh, at points where the ground state's bands lie at or near their edges, and where its own levels pointed to a narrower gap. So a place that symmetry doesn't fix is usually taken from those bands, and is only rough.", "Coordinates of k are in the reciprocal axes of the conventional cell."], "structure": {"cell": {"a": 9.555, "b": 9.235, "c": 8.082, "beta": 115.02}, "sites": [["Rb", "4e", 0, 0.0773, 0.25], ["La", "4e", 0, 0.5519, 0.25], ["Pd", "8f", 0.1814, 0.3254, 0.0976], ["H", "8f", 0.0135, 0.3424, 0.4539], ["H", "8f", 0.1416, 0.2046, 0.9125], ["H", "8f", 0.2426, 0.4421, 0.2789]], "relaxed_in": "r²SCAN", "starting_structure": "a calculated one from the Alexandria database"}, "values": {"band_gap_eV": 1.49, "gap_type": "indirect, but nearly direct", "valence_top_at": "near k = (0.43, 0, 0.34)", "conduction_bottom_at": "near k = (0.46, 0, 0.13)", "least_direct_gap_eV": 1.51, "least_direct_gap_at": "near k = (0.47, 0, 0.17)", "band_gap_with_spin_orbit_eV": 1.48}, "ground_state": {"method": "r²SCAN", "program": "dft", "energy_above_hull_meV_per_atom": 74, "band_gap_eV": 1.11, "magnetic_order": "none"}, "notes_on_the_results": {"notes": ["At their nearest, the two edges' k-points lie 0.17 Å⁻¹ apart.", "The gap with spin–orbit coupling is HSE06's, less the 0.01 eV that the coupling takes from the gap in r²SCAN on this structure."]}, "run_times": {"this_property": ["HSE06 single point with band energies (20 atoms, 45 k-points, bands at 9 k-points): 39 s on 16 vCPUs (Intel Xeon).", "r²SCAN+SOC single point with band energies (20 atoms, 36 k-points, with a search for the band edges over many further k-points): 16 s on 16 vCPUs (Intel Xeon).", "Together these used 15 vCPU-minutes.", "Of these, the runs added for a study of the band edges with spin–orbit coupling (methods run: r²SCAN+SOC) used 4.3 vCPU-minutes.", "A calculation may also rest on runs that weren't added for it."]}}